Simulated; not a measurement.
{"formula": "MgTiTeO6", "space_group": "P-31c", "property": "spin–orbit splittings at the band edges", "method": {"name": "r²SCAN with spin–orbit coupling", "program": "dft", "known_error": "In our tests on 11 semiconductors with no atom heavier than tellurium, r²SCAN's split-off energies were typically 5% under the measured ones (in Carrier and Wei, arXiv:cond-mat/0403409), while its gaps are usually too narrow, and its spin splittings have had only one test against measurement (Sakano et al., arXiv:1205.3005)."}, "notes": ["The bands, and so the gap, were made self-consistent with spin–orbit coupling, with no atom moved.", "The crystal has an inversion, which with time reversal keeps every level twofold, so no band's spins are split.", "Coordinates of k are in the reciprocal axes of the conventional cell.", "The remaining notes are on the crystal's structure and ground state.", "In a wide-gap oxide of Ti, V, Nb, Ta, Mo or W, the gap in r²SCAN is typically 0 to 15% below the measured edge of absorption, by our tests."], "caution": "The crystal's structure or ground state is in some doubt; see the notes after the results.", "structure": {"cell": {"a": 5.071, "c": 9.041}, "sites": [["Mg", "2b", 0, 0, 0], ["Ti", "2c", "1/3", "2/3", 0.25], ["Te", "2d", "2/3", "1/3", 0.25], ["O", "12i", 0.0061, 0.3578, 0.6343]], "relaxed_in": "r²SCAN", "starting_structure": "a calculated one from the Alexandria database"}, "values": {"r²SCAN_gap_without_the_coupling_eV": 3.01, "r²SCAN_gap_with_the_coupling_eV": 3.01, "valence_top_at": "near k = (0.25, 0, 0)", "conduction_bottom_at": "Γ", "valence_spin_splitting_meV": 0, "valence_spin_splitting_coefficient_α_eV_Å": 0, "conduction_spin_splitting_meV": 0, "conduction_spin_splitting_coefficient_α_eV_Å": 0}, "ground_state": {"method": "r²SCAN", "program": "dft", "energy_above_hull_meV_per_atom": 54, "magnetic_order": "none"}, "notes_on_the_results": {"notes": ["Without the coupling, neither edge is a threefold level that lies clear of the other bands, so no split-off energy is given.", "The remaining notes are on the crystal's structure and ground state.", "The crystal lies 54 meV per atom above another structure of this formula, one from our own calculations in space group P4_2nm."]}, "run_times": {"this_property": ["r²SCAN+SOC single point with band energies (18 atoms, 48 k-points, with a search for the band edges over many further k-points): 17 s on 16 vCPUs (AMD EPYC)."]}}